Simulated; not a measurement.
{"formula": "SrZn2As2", "space_group": "P-3m1", "property": "Seebeck coefficient against doping and temperature", "of": {"carriers": "electrons"}, "method": {"name": "Boltzmann equation at a constant relaxation time, on r²SCAN's bands with spin–orbit coupling", "program": "The DFT code and BoltzTraP2 26.3.1", "known_error": "In our tests on 18 doped crystals with gaps under 1 eV in r²SCAN, it missed 76 measured coefficients by 24 μV/K in the median, and nine in ten by under 100."}, "notes": ["Each mass is that of one parabolic band with as many electrons and the same conductivity or Seebeck coefficient. Those are of the electrons alone, and count the undoped crystal's own among them.", "While one sign of carrier conducts, the coefficient depends on how the relaxation time changes with energy, and not on its length. The second set of values has scattering in proportion to the density of states, which in doped crystals missed measurements by more, nearly always falling short, and sometimes had the wrong sign.", "Doping only moves the Fermi level in the static crystal's bands, which is crude at 10²¹ per cm³. Phonon drag and polarons are left out, and whether the crystal can be so doped or so heated isn't calculated."], "caution": "Some of these results are doubtful; see the notes after them.", "values": {"net_doping_per_cm3": [1e+18, 1e+19, 1e+20, 1e+21], "seebeck_coefficient_microvolt_per_K": {"300 K": [-400, -204, -45, -31], "600 K": [-468, -273, -102, -61], "900 K": [-367, -329, -161, -86]}, "seebeck_coefficient_with_scattering_by_density_of_states_microvolt_per_K": {"300 K": [-377, -187, -30, -9], "600 K": [-442, -247, -53, -8], "900 K": [-359, -278, -84, -4]}, "seebeck_coefficient_by_axis_microvolt_per_K": {"a": {"300 K": [-400, -204, -45, -31], "600 K": [-468, -272, -101, -60], "900 K": [-396, -328, -159, -85]}, "c": {"300 K": [-362, -171, -96, -40], "600 K": [-444, -368, -296, -72], "900 K": [429, -416, -336, -99]}}, "conductivity_over_relaxation_time_1e18_per_ohm_m_s": {"300 K": [0.17, 1.7, 15, 90], "600 K": [0.16, 1.6, 14, 88], "900 K": [0.24, 1.5, 13, 85]}, "conductivity_over_relaxation_time_by_axis_1e18_per_ohm_m_s": {"a": {"300 K": [0.25, 2.5, 22, 130], "600 K": [0.24, 2.4, 21, 130], "900 K": [0.34, 2.2, 19, 120]}, "c": {"300 K": [0.0017, 0.015, 0.11, 12], "600 K": [0.0018, 0.016, 0.25, 11], "900 K": [0.024, 0.034, 0.46, 10]}}, "undoped_seebeck_coefficient_microvolt_per_K": {"300 K": -431, "600 K": -278, "900 K": -207}, "undoped_seebeck_coefficient_with_scattering_by_density_of_states_microvolt_per_K": {"300 K": -6, "600 K": -272, "900 K": -256}, "undoped_seebeck_coefficient_by_axis_microvolt_per_K": {"a": {"300 K": -537, "600 K": -355, "900 K": -272}, "c": {"300 K": 1182, "600 K": 728, "900 K": 532}}, "undoped_conductivity_over_relaxation_time_1e18_per_ohm_m_s": {"300 K": 9.1e-06, "600 K": 0.012, "900 K": 0.16}, "undoped_conductivity_over_relaxation_time_by_axis_1e18_per_ohm_m_s": {"a": {"300 K": 1.3e-05, "600 K": 0.016, "900 K": 0.23}, "c": {"300 K": 1.7e-06, "600 K": 0.0025, "900 K": 0.039}}, "undoped_carriers_of_each_sign_per_cm3": {"300 K": 35000000000000.0, "600 K": 5e+16, "900 K": 7.9e+17}, "fermi_level_above_the_conduction_band_bottom_eV": {"300 K": [-0.06, 0.01, 0.17, 0.5], "600 K": [-0.17, -0.04, 0.15, 0.49], "900 K": [-0.27, -0.11, 0.12, 0.47]}, "conductivity_mass_in_electron_masses": {"300 K": [0.17, 0.17, 0.19, 0.31], "600 K": [0.18, 0.18, 0.2, 0.32], "900 K": [0.19, 0.2, 0.22, 0.33]}, "seebeck_mass_in_electron_masses": {"300 K": [0.48, 0.46, 0.32, 1.1], "600 K": [0.42, 0.41, 0.4, 1.0], "900 K": [0.44, 0.44, 0.49, 1.0]}, "highest_power_factor_over_relaxation_time_1e10_W_per_m_K2_s": {"300 K": 9.3, "600 K": 33, "900 K": 63}, "doping_at_that_power_factor_per_cm3": {"300 K": 7e+20, "600 K": 8e+20, "900 K": 9e+20}, "seebeck_coefficient_at_that_power_factor_microvolt_per_K": {"300 K": -38, "600 K": -66, "900 K": -89}, "with_a_coefficient_of_at_least_100_microvolt_per_K": {"highest_power_factor_over_relaxation_time_1e10_W_per_m_K2_s": {"300 K": 7.4, "600 K": 16, "900 K": 61}, "doping_at_that_power_factor_per_cm3": {"300 K": 2e+19, "600 K": 4e+19, "900 K": 7e+20}, "seebeck_coefficient_at_that_power_factor_microvolt_per_K": {"300 K": -164, "600 K": -157, "900 K": -100}}, "gap_of_these_bands_eV": 0.63}, "structure": {"cell": {"a": 4.214, "c": 7.271}, "sites": [["Sr", "1a", 0, 0, 0], ["Zn", "2d", "1/3", "2/3", 0.3713], ["As", "2d", "1/3", "2/3", 0.7278]], "relaxed_in": "r²SCAN", "starting_structure": "a calculated one from the Materials Project"}, "ground_state": {"method": "r²SCAN", "program": "dft", "energy_above_hull_meV_per_atom": 0, "magnetic_order": "none"}, "notes_on_the_results": {"notes": ["The undoped crystal's own electrons and holes change the coefficient by 10 μV/K or more up to 10¹⁸ per cm³ at 900 K, and the second set's often at heavier doping and lower temperature too. Those values hang on the gap, and on giving electrons and holes the same relaxation time. r²SCAN usually makes a gap too narrow. HSE06 gives these bands a gap of 1.05 eV.", "The bands have a gap of 0.63 eV, against a gap of 0.72 eV without spin–orbit coupling.", "Within 0.3 eV of their bottom, the conduction bands have minima at Γ (one valley) and at M (3 valleys, 0.28 eV higher). Valleys with a barrier of under 15 meV between them count as one. Where two bands cross, the interpolation can make the crossing look like a valley.", "The sums count the calculated bands' states within 1.2 eV of the band edges, with BoltzTraP2's limit on the Fermi function's argument (fd._FD_XMAX) set to 60. For the second set, our script finds the mean squared velocity at each energy in bins of 0.005 meV, on up to eight randomly shifted k-meshes.", "BoltzTraP2 interpolated the bands from 186 k-points that symmetry leaves distinct, and misses further points near the edges by about 2 meV. As a check, the sums were repeated with those further points in the interpolation, with other random shifts. That changes the given tables of Seebeck coefficients and conductivities by 2% or less, with a coefficient's size taken as at least 86 μV/K and at most 500.", "The undoped values hang on the gap, and the coefficient above all on the assumption that electrons and holes have the same relaxation time. At 300 and 600 K they hold only for a perfect crystal, since a real one's defects can outnumber so few carriers.", "The values without an axis are for grains of all orientations side by side. It can conduct under 5% as well along c as it does at best, so the coefficient there is of little use, and a few carriers of the other sign can set it.", "The highest power factor is sought among the dopings of 10¹⁷ to 10²¹ per cm³ that give the coefficient the carriers' own sign, and leave the Fermi level within 0.5 eV of the gap. At 300, 600 and 900 K its coefficient is under 100 μV/K in size, so the carriers' own conduction of heat would leave a poor thermoelectric.", "The remaining notes are on the crystal's structure and ground state.", "Learned potentials relaxed some other structures of this formula and put them higher, and DFT didn't calculate them, so one may still be lower.", "At its size, the gap in r²SCAN is typically 20 to 40% too narrow, by our tests, and can be under half the real one."]}, "run_times": {"this_property": ["r²SCAN+SOC single point with band energies, 3 runs (5 atoms, 196 k-points): from 8 s (bands at 44 k-points) to 11 s (bands at 79 k-points) on 16 vCPUs (AMD EPYC), summing to 27 s.", "r²SCAN+SOC single point with band energies (5 atoms, 196 k-points, bands at 31 k-points): 15 s on 4 vCPUs (AMD EPYC).", "BoltzTraP2, band interpolation and Boltzmann transport, 2 runs (5 atoms, 6 bands): 21 s (186 irreducible k-points) and 24 s (214 irreducible k-points) on 4 vCPUs (AMD EPYC).", "BoltzTraP2, band interpolation and search for valleys (5 atoms, 6 bands, 186 irreducible k-points): 26 s on 4 vCPUs (Intel Xeon).", "Together these used 13 vCPU-minutes."]}}